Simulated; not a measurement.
{"material": "amorphous As₂₁Se₇₉", "family": "infrared chalcogenide glasses", "design": {"base": "Se", "second": "As", "second_percent": 21, "third": null, "third_percent": 0, "fourth": null, "fourth_percent": 0}, "nominal_atomic_percent": {"As": 21.0, "Se": 79.0}, "method": "One cell of this glass, which learned potentials quenched from the melt and DFT then relaxed. One cell's values scatter about the glass's. The melts were cooled under a load, which was chosen to bring six trial glasses near their measured densities. So fast a quench leaves more disorder than a real glass has, and the composition may really crystallise or unmix. VASP then calculated the cells in r²SCAN+rVV10 at one k-point, without spin. A cell counts as relaxed if no force is over 0.15 eV/Å. A learned potential proposes how the ions follow a strain or a field, and directions in which it slides are pinned. That can leave one cell's modulus a fifth too high. The moduli are Voigt's averages, an upper bound. Neighbours are counted within 0.4 Å of the sum of their covalent radii but not across four-membered rings, and their means are over the atoms. The mean bond length averages each kind of bond's median. The formation energy is from the elements' crystals and molecules, whose runs had their own cutoff and k-meshes, with no correction. The electrons' responses are plain r²SCAN's. The spectrum is of independent electrons on a finer mesh, with the empty bands raised by HSE06's shift. Tauc's line is fitted where α is 100,000 to 400,000 per cm. The index is at 1550 nm, from that spectrum alone. The index leaves out the defects' absorption, below the Tauc gap or under 0.25 eV in r²SCAN. A nearly gapless cell's index can be a fifth from the others'.", "check_against_measurements": {"summary": "Against measurements on chalcogenide films and glasses, this method's mean error, and its root-mean-square error in a change, were: density 3% low and 4% (32 cases, and 1 with no value); Young's modulus 14% low and 20% (32 cases); index 7% high and 11% (18 cases); dielectric constant κ 4% high and 24% (8 cases, and 2 with no value); Tauc gap 22% low and 29% (27 cases). Over amorphous materials of all sorts, they were 1% high and 2% for 50 bond lengths, and 1% high and 13% for 53 coordination numbers. Between like materials the Tauc gap did no better than predicting no change. There were too few cases to judge dielectric constant κ. No formation energy or thermal conductivity was compared.", "properties": {"density": {"bar": "met", "least_change_taken_as_resolved": "10%"}, "Young's modulus": {"bar": "missed, with an error in a change of 20%, against a bar of 13% and 44% for predicting no change", "least_change_taken_as_resolved": "22%"}, "refractive index": {"bar": "missed, with an error in a change of 11%, against a bar of 3.5% and 22% for predicting no change", "least_change_taken_as_resolved": "13%"}, "mean bond length": {"bar": "missed, with an error in a change of 2.7% among films, against a bar of 2% and 22% for predicting no change", "least_change_taken_as_resolved": "4%"}, "mean coordination number": {"bar": "missed, with an error in a change of 13% (15% among films), against a bar of 10% and 69% for predicting no change", "least_change_taken_as_resolved": "17%"}}, "failed": {"Tauc gap, between like materials": "an error in a change of 29%, against a bar of 9% and 24% for predicting no change"}}, "atoms_in_the_cell": {"As": 20, "Se": 77}, "density_g_per_cm3": 4.168, "youngs_modulus_gpa": 11.63, "mean_coordination": 2.206, "mean_bond_length_angstrom": 2.394, "formation_energy_ev_per_atom": 0.03, "static_dielectric_constant": 8.504, "refractive_index": 2.666, "tauc_gap_ev": 1.515, "bulk_modulus_gpa": 10.063, "shear_modulus_gpa": 4.448, "electronic_dielectric_constant": 6.912, "hse06_gap_between_levels_at_gamma_ev": 1.777, "failures": [], "structure_from_the_learned_potential": {"cubic_cell_side_angstrom": 14.372, "positions_angstrom": {"As": [[8.113, 7.864, 10.148], [9.108, 7.272, 5.464], [9.739, 3.082, 8.534], [3.55, 10.078, 5.805], [1.11, 4.062, 9.021], [6.832, 2.241, 4.123], [2.294, 6.426, 1.186], [6.815, 12.349, 4.529], [7.816, 4.392, 10.628], [8.888, 0.512, 6.791], [3.411, 1.639, 6.049], [2.708, 1.56, 2.558], [11.94, 13.756, 11.724], [12.151, 9.192, 2.865], [3.035, 9.71, 1.274], [1.766, 7.502, 8.742], [13.797, 0.08, 0.503], [11.909, 5.373, 1.281], [8.102, 10.056, 6.658], [6.26, 6.652, 6.803]], "Se": [[1.941, 6.815, 11.936], [12.714, 6.996, 8.602], [12.488, 4.242, 11.088], [5.736, 1.765, 12.782], [11.765, 5.146, 7.463], [13.017, 10.496, 5.888], [0.909, 4.58, 1.868], [8.439, 4.335, 1.502], [7.433, 11.481, 10.685], [0.174, 12.068, 5.095], [3.045, 0.042, 0.708], [11.191, 8.651, 7.942], [10.573, 2.185, 6.4], [0.208, 9.391, 9.318], [3.547, 13.126, 8.357], [13.524, 4.413, 6.091], [2.58, 7.952, 6.53], [13.465, 12.543, 8.773], [6.151, 8.946, 7.563], [12.479, 13.98, 7.188], [10.095, 9.274, 9.923], [3.4, 7.96, 10.424], [8.752, 13.61, 3.764], [13.25, 1.562, 2.331], [9.459, 11.305, 0.002], [2.81, 4.723, 12.631], [3.894, 0.2, 4.157], [4.341, 11.453, 2.426], [7.507, 9.467, 11.91], [5.356, 3.647, 2.746], [4.139, 5.341, 0.088], [8.951, 3.324, 3.613], [6.544, 3.118, 6.36], [1.969, 0.232, 7.382], [6.264, 8.922, 0.907], [13.832, 4.721, 14.358], [2.065, 10.905, 12.25], [3.51, 6.833, 3.219], [2.755, 11.002, 7.878], [3.777, 4.693, 4.171], [11.04, 2.469, 10.507], [6.466, 11.235, 1.326], [5.37, 12.326, 11.705], [1.837, 10.707, 4.128], [8.516, 5.999, 7.451], [7.442, 0.088, 1.927], [9.207, 0.525, 0.468], [10.338, 3.852, 0.226], [1.364, 1.092, 13.816], [10.194, 8.544, 1.661], [12.502, 7.221, 4.274], [0.671, 0.702, 3.598], [3.172, 2.863, 9.336], [8.851, 13.278, 13.196], [5.153, 0.17, 11.075], [11.588, 7.461, 0.097], [8.906, 6.213, 11.799], [12.718, 11.812, 12.963], [7.567, 10.091, 4.298], [1.376, 11.057, 0.081], [12.306, 1.149, 13.346], [5.705, 5.509, 10.763], [14.065, 13.906, 10.566], [7.853, 2.63, 12.354], [11.608, 11.963, 0.635], [10.349, 12.957, 6.972], [11.123, 10.657, 4.49], [8.541, 1.076, 9.146], [6.976, 6.694, 4.493], [0.062, 2.64, 7.356], [0.217, 3.212, 11.073], [10.558, 5.908, 4.117], [7.1, 12.262, 6.965], [0.286, 9.383, 11.602], [4.468, 9.253, 13.79], [4.633, 4.668, 8.867], [5.489, 1.155, 7.168]]}}, "structure_relaxed_by_dft": {"cubic_cell_side_angstrom": 14.454, "positions_angstrom": {"As": [[8.127, 7.735, 10.367], [8.95, 7.165, 5.662], [9.802, 3.033, 8.642], [3.346, 9.777, 5.69], [1.129, 3.959, 9.18], [6.802, 2.293, 4.081], [2.341, 6.754, 1.214], [6.816, 12.281, 4.55], [7.709, 4.207, 10.758], [8.989, 0.34, 6.922], [3.401, 1.584, 6.223], [2.468, 1.72, 2.843], [12.227, 13.705, 11.944], [12.123, 9.244, 3.048], [2.813, 10.926, 0.465], [1.584, 7.406, 8.651], [13.87, 0.323, 0.627], [11.931, 5.503, 1.352], [8.222, 9.914, 6.605], [6.218, 6.611, 7.189]], "Se": [[1.84, 7.078, 11.889], [12.82, 6.929, 8.561], [12.407, 4.255, 11.204], [5.622, 1.517, 12.3], [11.927, 4.977, 7.52], [12.932, 10.563, 6.114], [0.964, 4.88, 1.889], [8.527, 4.353, 1.497], [7.798, 11.324, 11.051], [0.213, 12.006, 5.492], [2.919, 0.433, 0.827], [11.155, 8.482, 7.96], [10.556, 2.129, 6.475], [0.193, 9.467, 8.962], [4.096, 12.826, 7.506], [13.733, 4.252, 6.214], [2.407, 7.618, 6.412], [13.736, 12.723, 8.955], [6.203, 8.982, 7.593], [12.58, 14.147, 7.465], [10.195, 8.999, 10.032], [3.336, 7.881, 10.215], [8.667, 13.654, 3.775], [13.228, 1.776, 2.448], [9.647, 11.404, 0.167], [2.566, 5.0, 12.728], [3.84, 0.298, 4.212], [4.297, 11.978, 2.054], [7.881, 9.307, 12.256], [5.355, 3.638, 2.579], [4.069, 5.616, 14.431], [8.956, 3.377, 3.644], [6.41, 3.296, 6.26], [2.242, 14.354, 7.467], [5.901, 9.102, 1.081], [13.891, 4.941, 0.074], [2.729, 10.957, 11.35], [3.78, 6.949, 3.152], [2.925, 10.841, 7.786], [3.811, 4.755, 3.993], [11.081, 2.396, 10.596], [6.471, 11.379, 1.31], [5.656, 12.187, 11.85], [1.642, 10.7, 4.192], [8.509, 5.996, 7.771], [7.476, 0.187, 1.958], [9.357, 0.534, 0.58], [10.485, 3.824, 0.336], [1.242, 1.544, 14.045], [10.142, 8.611, 1.866], [12.347, 7.38, 4.675], [0.446, 0.698, 3.735], [3.098, 2.693, 9.729], [9.006, 13.354, 13.392], [5.553, 14.203, 10.689], [11.364, 7.542, 0.167], [8.909, 5.976, 11.896], [13.048, 11.845, 13.322], [7.617, 10.021, 4.257], [2.469, 12.525, 13.069], [12.254, 1.116, 13.495], [5.59, 5.347, 10.941], [14.32, 14.056, 10.79], [7.674, 2.573, 12.607], [11.787, 12.07, 0.821], [10.533, 12.959, 7.253], [11.177, 10.879, 4.57], [8.538, 1.071, 9.226], [6.84, 6.336, 4.86], [0.102, 2.497, 7.55], [0.084, 3.307, 11.252], [10.515, 5.965, 4.316], [7.322, 12.19, 6.942], [0.486, 9.935, 11.199], [4.407, 9.481, 13.767], [4.569, 4.408, 9.06], [5.595, 1.276, 7.18]]}}, "run_times": ["melt and quench on a learned NEP in LAMMPS, and an anneal on PET-MAD-S 1.6, 6 runs (97 to 104 atoms): 1,026 to 1,146 s each on 4 vCPUs (AMD EPYC).", "r²SCAN+rVV10 relaxation in VASP, 6 runs (97 to 104 atoms): 433 to 1,621 s each on 16 vCPUs (AMD EPYC, Intel Xeon).", "r²SCAN response to a field in VASP, 3 runs (97 to 104 atoms): 1,395 to 2,307 s each on 16 vCPUs (AMD EPYC, Intel Xeon).", "r²SCAN+rVV10 force constants in VASP, 3 runs (97 to 104 atoms): 516 to 942 s each on 16 vCPUs (AMD EPYC, Intel Xeon).", "r²SCAN+rVV10 elastic constants in VASP, 6 runs (97 to 104 atoms): 939 to 1,860 s each on 16 vCPUs (AMD EPYC, Intel Xeon).", "HSE06 levels in VASP, 4 runs (97 to 104 atoms): 166 to 419 s each on 16 vCPUs (AMD EPYC, Intel Xeon).", "r²SCAN optical spectrum in VASP, 4 runs (97 to 104 atoms): 440 to 786 s each on 16 vCPUs (AMD EPYC, Intel Xeon).", "r²SCAN response to a field in VASP, with no result: 66 s on 16 vCPUs (Intel Xeon)."]}